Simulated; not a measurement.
{"formula": "Ba2SiPo2S2", "space_group": "P2_1/m", "property": "refractive index and optical absorption", "method": {"name": "r²SCAN+rVV10 by independent particles, moved to HSE06's gap, without excitons, local fields, phonons or spin–orbit coupling", "program": "dft", "known_error": "In our tests on 54 crystals with direct gaps over 1.2 eV, it missed the refractive index measured below the gap by 3% on average, while Abbe numbers were about a quarter too high, and absorption near the edge was often only half the measured."}, "notes": ["If p, d or f levels of Po form a band edge, spin–orbit coupling mixes them, which can brighten a weak or forbidden transition, though not one that parity forbids.", "The onsets share the error of HSE06's gap. We have no test against measurement on compounds of Po or At, and in our tests on 56 of Tl, Pb or Bi, HSE06 without spin–orbit coupling missed the measured gap by 0.5 eV on average, and was usually too wide.", "The remaining notes are on the crystal's structure and ground state.", "Nearly all the compounds of Po from which the hull is built are copies of like elements' compounds, so a missing competing phase is likelier than usual.", "Without spin–orbit coupling, the gap in r²SCAN+rVV10 of a compound of Pb, Bi or Po can be far wider than the real one, as it is in PbTe and Bi₂Te₃.", "With spin–orbit coupling a gap in r²SCAN+rVV10 is usually too narrow, so it needn't be nearer the real one than the gap without."], "caution": "Some of these results are doubtful; see the notes after them.", "values": {"refractive_index_at_long_wavelengths": 2.57, "electronic_permittivity": 6.62, "refractive_index_at_589_nm": 2.88, "refractive_index_at_589_nm_by_polarisation": {"along b": 2.67, "perpendicular to the bc plane": 2.76, "along c": 3.18}, "birefringence_at_long_wavelengths": 0.256, "birefringence_at_589_nm": 0.512, "abbe_number": null, "onset_of_direct_absorption_at_1_per_μm_eV": 2.33, "onset_above_band_gap_eV": 0.8, "onset_of_direct_absorption_at_10_per_μm_eV": 2.63, "direct_absorption_at_589_nm_per_μm": 0.33, "efficiency_of_an_ideal_solar_cell_0.5_μm_thick_by_direct_absorption_percent": 13.2}, "structure": {"cell": {"a": 7.353, "b": 7.08, "c": 9.154, "beta": 108.11}, "sites": [["Ba", "2e", 0.2016, 0.25, 0.0517], ["Ba", "2e", 0.2104, 0.25, 0.5509], ["Si", "2e", 0.7923, 0.25, 0.6974], ["Po", "2e", 0.6202, 0.25, 0.402], ["Po", "2e", 0.6169, 0.25, 0.9064], ["S", "4f", 0.0205, 0.5115, 0.2544]], "relaxed_in": "r²SCAN+rVV10", "starting_structure": "a guess, made by putting other elements into another crystal's structure, with its cell estimated from like compounds, by learned potentials and a fit to DFT's volumes"}, "ground_state": {"method": "r²SCAN+rVV10", "program": "dft", "energy_above_hull_meV_per_atom": 0, "magnetic_order": "none"}, "notes_on_the_results": {"notes": ["Every transition is moved up by 0.36 eV, which makes the least direct gap 1.74 eV, as in HSE06. The band gap in HSE06 is 1.53 eV, and without phonons nothing is absorbed between the two.", "The transition across r²SCAN+rVV10's least direct gap, at Γ, is weak: its Kane energy 2|p|²/m is 0.35 eV, as a mean over polarisations. The first transition at that point whose mean Kane energy is 1 eV or more lies 0.61 eV higher.", "Direct absorption that is under 1 per μm, but can still matter in a thick piece, begins at the least direct gap of 1.74 eV.", "The polarisations' onsets lie close together: their spread, from where one reaches 1 per μm to where all do, is 0.08 eV.", "Up to 9 eV, the mean ε₂, smoothed by 0.1 eV, has peaks of 8.4 at 4.2 eV and 9.2 at 5.0 eV.", "Light of 589 nm lies above the direct gap, so the index there is the real part of a complex one, which we haven't tested and which can change fast with the wavelength. The mean index rises by 0.4194 from 656 to 486 nm, for an Abbe number of 4.5, which doesn't count, since the crystal absorbs at or near those wavelengths.", "Sunlight (AM1.5G) offers 28.0 mA/cm² above the band gap of 1.53 eV, of which a film 500 nm thick on a mirror, with no reflection at its front, absorbs 11.9 by direct transitions. With only the radiative loss of a perfect absorber with that gap, a film's efficiency would be 13.2%.", "Spin–orbit coupling, which is left out, narrows the least direct gap by 0.45 eV, and may move the onsets by as much. The absorption at 589 nm could then be much stronger. A solar cell's efficiency could be far from this one."]}, "run_times": {"this_property": ["HSE06 single point with band energies (14 atoms, 36 k-points, bands at 5 k-points): 35 s on 32 vCPUs (Intel Xeon).", "r²SCAN+rVV10 single point with independent-particle optics, 2 runs (14 atoms, 36 k-points): 84 s (1 k-point for the optics, 43 empty bands) and 27 min (99 empty bands, k·p interpolation between the k-points) on 4 vCPUs (Intel Xeon).", "Together these used 2.2 vCPU-hours."]}}